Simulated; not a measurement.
{"formula": "BaCuAs", "space_group": "P6_3/mmc", "property": "plasma frequency and Fermi velocity", "method": {"name": "r²SCAN+rVV10", "program": "The DFT code and BoltzTraP2 26.3.1", "known_error": "In our tests on 28 metals, its plasma frequencies missed the measured ones by 13% in the median and were mostly too high, most of all in the magnets Fe and FeSn, at 1.7 and 2.6 times the measured."}, "notes": ["BoltzTraP2 interpolated the bands from 288 irreducible k-points. The sums over the Fermi surface are at 300 K, without spin–orbit coupling. The plasma frequency is Drude's, unscreened. All electrons are taken to have one mean free path λ, which isn't calculated. Correlations that make electrons heavier are left out."], "caution": "Some of these results are doubtful; see the notes after them.", "values": {"plasma_frequency_eV": 0.93, "rms_fermi_velocity_1e5_m_per_s": 3.49, "resistivity_times_mean_free_path_1e-16_ohm_m2": 211, "lowest_plasma_frequency_eV": 0.61, "highest_plasma_frequency_eV": 1.05, "resistivity_times_mean_free_path_along_best_axis_1e-16_ohm_m2": 176, "resistivity_times_mean_free_path_along_worst_axis_1e-16_ohm_m2": 357}, "structure": {"cell": {"a": 4.315, "c": 9.191}, "sites": [["Ba", "2a", 0, 0, 0], ["Cu", "2c", "1/3", "2/3", 0.25], ["As", "2d", "1/3", "2/3", 0.75]], "relaxed_in": "r²SCAN+rVV10", "starting_structure": "a calculated one from the Materials Project"}, "ground_state": {"method": "r²SCAN+rVV10", "program": "dft", "energy_above_hull_meV_per_atom": 0, "magnetic_order": "none"}, "notes_on_the_results": {"notes": ["The plasma frequency is 1.05 eV in the ab plane and 0.61 along c, with a root mean square of 0.93.", "The resistivity times λ is 176 × 10⁻¹⁶ Ω m² in the ab plane and 357 along c, with a harmonic mean of 211.", "In this method it has few carriers, whose number rests on a slight overlap of the bands, so these figures are only rough."]}, "run_times": {"this_property": ["r²SCAN+rVV10 single point with band energies, 2 runs (6 atoms, 405 k-points): 8 s (bands at 48 k-points) and 22 s (bands at 108 k-points) on 4 vCPUs.", "r²SCAN+rVV10 single point with band energies, 3 runs (6 atoms, 405 k-points): from 6 s to 16 s (both of those: bands at 320 k-points) on 16 vCPUs, summing to 35 s.", "BoltzTraP2, band interpolation and Boltzmann transport, 3 runs (6 atoms, 6 bands): from 3 s (48 irreducible k-points) to 4 s (108 irreducible k-points) on 4 vCPUs (Intel Xeon), summing to 10 s.", "Together these used 12 vCPU-minutes."]}}